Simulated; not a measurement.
{"formula": "CaYTeSe", "space_group": "R3m", "property": "plasma frequency and Fermi velocity", "method": {"name": "r²SCAN+rVV10", "program": "The DFT code and BoltzTraP2 26.3.1", "known_error": "In our tests on 28 metals, its plasma frequencies missed the measured ones by 13% in the median and were mostly too high, most of all in the magnets Fe and FeSn, at 1.7 and 2.6 times the measured."}, "notes": ["BoltzTraP2 interpolated the bands from 213 irreducible k-points. The sums over the Fermi surface are at 300 K, without spin–orbit coupling. The plasma frequency is Drude's, unscreened. All electrons are taken to have one mean free path λ, which isn't calculated. Correlations that make electrons heavier are left out."], "structure": {"cell": {"a": 4.213, "c": 21.202}, "sites": [["Ca", "3a", 0, 0, 0], ["Y", "3a", 0, 0, 0.4857], ["Te", "3a", 0, 0, 0.2409], ["Se", "3a", 0, 0, 0.7434]], "relaxed_in": "r²SCAN+rVV10", "starting_structure": "a calculated one from the Alexandria database"}, "values": {"plasma_frequency_eV": 3.85, "rms_fermi_velocity_1e5_m_per_s": 6.12, "resistivity_times_mean_free_path_1e-16_ohm_m2": 21.2, "lowest_plasma_frequency_eV": 3.12, "highest_plasma_frequency_eV": 4.16, "resistivity_times_mean_free_path_along_best_axis_1e-16_ohm_m2": 18.3, "resistivity_times_mean_free_path_along_worst_axis_1e-16_ohm_m2": 30.9}, "ground_state": {"method": "r²SCAN+rVV10", "program": "dft", "energy_above_hull_meV_per_atom": 57, "magnetic_order": "none"}, "notes_on_the_results": {"notes": ["The plasma frequency is 4.16 eV in the ab plane and 3.12 along c, with a root mean square of 3.85. On their own k-mesh, these sums have 0.41 states per eV and atom at the Fermi level.", "The resistivity times λ is 18.3 × 10⁻¹⁶ Ω m² in the ab plane and 30.9 along c, with a harmonic mean of 21.2."]}, "run_times": {"this_property": ["r²SCAN+rVV10 single point with band energies, 2 runs (4 atoms, 500 k-points): 16 s (bands at 98 k-points) and 17 s (bands at 213 k-points) on 4 vCPUs (AMD EPYC).", "r²SCAN+rVV10 single point with band energies (4 atoms, 500 k-points, bands at 320 k-points): 10 s on 16 vCPUs (AMD EPYC).", "BoltzTraP2, band interpolation and Boltzmann transport, 2 runs (4 atoms, 3 bands): 6 s (98 irreducible k-points) and 7 s (213 irreducible k-points) on 4 vCPUs (AMD EPYC).", "Together these used 5.7 vCPU-minutes."]}}